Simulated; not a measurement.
{"formula": "C2H6NI2", "space_group": "P-1", "property": "band gap", "method": {"name": "HSE06, without phonons or spin–orbit coupling, but for the values that name the coupling", "program": "dft", "known_error": ""}, "notes": ["The change that spin–orbit coupling makes to the gap is from HSE06 made self-consistent with it.", "Coordinates of k are in the reciprocal axes of the conventional cell."], "values": {"band_gap_eV": 2.53, "gap_type": "indirect", "valence_top_at": "zone-boundary point k = (0.5, 0.5, 0.5)", "conduction_bottom_at": "zone-boundary point k = (0.5, 0, 0.5)", "least_direct_gap_eV": 2.61, "least_direct_gap_at": "zone-boundary point k = (0.5, 0.5, 0.5)", "band_gap_with_spin_orbit_eV": 2.37, "least_direct_gap_with_spin_orbit_eV": 2.46}, "structure": {"cell": {"a": 6.517, "b": 7.391, "c": 8.082, "alpha": 63.67, "beta": 66.5, "gamma": 69.41}, "sites": [["C", "2i", 0.1076, 0.3259, 0.1357], ["C", "2i", 0.1141, 0.5344, 0.7967], ["H", "2i", 0.0044, 0.2574, 0.9573], ["H", "2i", 0.1147, 0.1686, 0.239], ["H", "2i", 0.1224, 0.5244, 0.6635], ["H", "2i", 0.256, 0.3782, 0.1155], ["H", "2i", 0.2638, 0.588, 0.7719], ["H", "2i", 0.2857, 0.2305, 0.9021], ["N", "2i", 0.1291, 0.3224, 0.9462], ["I", "2i", 0.2725, 0.755, 0.1958], ["I", "2i", 0.27, 0.0764, 0.5896]], "relaxed_in": "r²SCAN+rVV10", "starting_structure": "a measured one from the Crystallography Open Database"}, "ground_state": {"method": "r²SCAN+rVV10", "program": "dft", "energy_above_hull_meV_per_atom": 91, "band_gap_eV": 1.93, "band_gap_with_spin_orbit_eV": 1.78, "magnetic_order": "none"}, "run_times": {"this_property": ["HSE06 single point with band energies, 2 runs (22 atoms): 15 s (18 k-points, bands at 2 k-points) and 24 s (36 k-points, bands at 7 k-points) on 16 vCPUs (AMD EPYC).", "HSE06+SOC single point with band energies (22 atoms, 18 k-points, bands at 2 k-points): 74 s on 16 vCPUs (AMD EPYC).", "Together these used 30 vCPU-minutes."]}}